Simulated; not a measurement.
{"formula": "EuAgAs", "space_group": "P6_3/mmc", "property": "band gap", "method": {"name": "HSE06, without phonons or spin–orbit coupling", "program": "dft", "known_error": "In our tests HSE06 and r²SCAN disagreed on which magnets are half-metals, as on Co₂MnSi and Co₂FeSi, and we have no test of one spin's gap against measurement."}, "notes": ["The run keeps the crystal's symmetry, so it could miss a gap that needs orbitals or charges to order.", "HSE06 exaggerates a metal's splitting of the spins, and can make a half-metal of one that really has no such gap, or no moments.", "The remaining notes are on the crystal's structure and ground state.", "r²SCAN can make the volume of a compound of divalent Eu 5% too small.", "r²SCAN can choose the wrong magnetic order in a metal."], "caution": "The crystal's structure or ground state is in some doubt; see the notes after the results.", "values": {"band_gap_eV": 0.0, "gap_of_one_spin_eV": 0.7}, "structure": {"cell": {"a": 4.515, "c": 8.039}, "sites": [["Eu", "2a", 0, 0, 0], ["Ag", "2c", "1/3", "2/3", 0.25], ["As", "2d", "1/3", "2/3", 0.75]], "relaxed_in": "r²SCAN", "starting_structure": "a measured one from the Crystallography Open Database"}, "ground_state": {"method": "r²SCAN", "program": "dft", "energy_above_hull_meV_per_atom": 0, "band_gap_eV": 0.0, "magnetic_order": "ferromagnetic"}, "notes_on_the_results": {"notes": ["The valence and conduction bands overlap, by at least 0.09 eV.", "It is a half-metal in HSE06: the minority spin has a gap of 0.70 eV, with the Fermi level about 0.4 eV above the gap's lower edge.", "In r²SCAN it is a half-metal too.", "The remaining notes are on the crystal's structure and ground state.", "r²SCAN puts europium's filled 4f states too high, which often closes a gap, and then makes its magnetic order unreliable. In that functional the crystal's electrons nearly fill whole bands, so the real one may well be a semiconductor."]}, "run_times": {"this_property": ["HSE06 single point with band energies, 2 runs (6 atoms, 144 k-points, bands at 4 k-points, spin-polarised): 1.8 to 2.0 min each on 16 vCPUs (AMD EPYC).", "PBEsol+U single point, 2 runs (6 atoms, 32 k-points, spin-polarised): 6 s each on 4 vCPUs (AMD EPYC).", "PBEsol+U search for the lowest filling of the orbitals (6 atoms, 32 k-points, spin-polarised, light settings): 10 s on 4 vCPUs (AMD EPYC).", "Together these used 61 vCPU-minutes."]}}